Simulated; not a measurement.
{"formula": "RaClF", "space_group": "P4/nmm", "property": "spin–orbit splittings at the band edges", "method": {"name": "r²SCAN with spin–orbit coupling", "program": "dft", "known_error": "In our tests on 11 semiconductors with no atom heavier than tellurium, r²SCAN's split-off energies were typically 5% under the measured ones (in Carrier and Wei, arXiv:cond-mat/0403409), while its gaps are usually too narrow, and its spin splittings have had only one test against measurement (Sakano et al., arXiv:1205.3005)."}, "notes": ["The bands, and so the gap, were made self-consistent with spin–orbit coupling, with no atom moved.", "The crystal has an inversion, which with time reversal keeps every level twofold, so no band's spins are split.", "The remaining notes are on the crystal's structure and ground state.", "Nearly all the compounds of Ra from which the hull is built are copies of like elements' compounds, so a missing competing phase is likelier than usual.", "The gap of a halide in r²SCAN+rVV10 is typically 25 to 35% too narrow, by our tests."], "structure": {"origin_choice": 2, "cell": {"a": 4.515, "c": 7.337}, "sites": [["Ra", "2c", 0.25, 0.25, 0.2057], ["Cl", "2c", 0.25, 0.25, 0.6525], ["F", "2a", 0.75, 0.25, 0]], "relaxed_in": "r²SCAN+rVV10", "starting_structure": "a guess, made by putting other elements into another crystal's structure, with its cell estimated from like compounds, by learned potentials and a fit to DFT's volumes"}, "values": {"r²SCAN_gap_without_the_coupling_eV": 6.14, "r²SCAN_gap_with_the_coupling_eV": 6.06, "valence_top_at": "Γ", "conduction_bottom_at": "Γ", "valence_split_off_energy_eV": 0.32, "valence_spin_splitting_meV": 0, "valence_spin_splitting_coefficient_α_eV_Å": 0, "conduction_spin_splitting_meV": 0, "conduction_spin_splitting_coefficient_α_eV_Å": 0}, "ground_state": {"method": "r²SCAN+rVV10", "program": "dft", "energy_above_hull_meV_per_atom": 0, "magnetic_order": "none"}, "notes_on_the_results": {"notes": ["Without the coupling, the valence edge at Γ has three levels within 93 meV. With it, the second pair of levels there lies 66 meV lower than the first, and the third 360 meV lower. That fits one threefold level which the crystal field has split, with a split-off energy of 319 meV, though the levels' orbitals weren't examined.", "Without the coupling, the conduction edge isn't a threefold level that lies clear of the other bands, so it gets no split-off energy."]}, "run_times": {"this_property": ["r²SCAN single point, 2 runs (6 atoms): 6 s (75 k-points) and 13 s (256 k-points) on 4 vCPUs (Intel Xeon).", "r²SCAN single point with band energies, 2 runs (6 atoms, 75 k-points): 6 s (bands at 3 k-points) and 15 s (bands at 63 k-points) on 4 vCPUs (Intel Xeon).", "r²SCAN+SOC single point with band energies (6 atoms, 75 k-points, with a search for the band edges over many further k-points): 59 s on 16 vCPUs (Intel Xeon).", "Together these used 18 vCPU-minutes."]}}